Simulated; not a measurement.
{"formula": "TiNb", "space_group": "P4/nmm", "property": "magnetic ground state among collinear orders", "method": {"name": "r²SCAN", "program": "dft", "known_error": "On metals with no moment on V to Ni or in an f shell in our tests, it told rightly whether a magnet has a net moment or is an antiferromagnet in 4 of 7, gave moments to 7 of 18 that have no magnetic order, and made weak magnets' moments several times too large. Its competing phases and elements may have used any of our builds. Put on one zero, their energies agreed within 0.13 meV per atom in nine of ten, but about one magnetic run in fifty ended in another state."}, "notes": ["The moments are spins alone, and a site's is that within a sphere whose radius is about 0.4 of its atom's shortest bond.", "r²SCAN can give a metal moments that are too large, or that the real one lacks, and can choose the wrong order."], "caution": "Some of these results are doubtful; see the notes after them.", "values": {"magnetic_order": "antiferromagnetic", "kind_of_order_is_decided_in_this_method": true, "net_moment_μB_per_formula_unit": 0.0, "site_moments_μB": {"Ti": [0.69, -0.69], "Nb": [0.11, -0.11]}, "list_of_orders": [{"order": "the ground state's order (spins opposed in half of the Ti–Ti pairs at 2.88 Å, half at 5.31 Å and none at 6.43 Å)", "energy_meV_per_magnetic_atom": -10.3}, {"order": "spins opposed in half of the Ti–Ti pairs at 2.88 Å, half at 5.31 Å and half at 6.43 Å", "energy_meV_per_magnetic_atom": -9.4}, {"order": "spins opposed in half of the Ti–Ti pairs at 2.88 Å, half at 5.31 Å and all at 6.43 Å", "energy_meV_per_magnetic_atom": -8.5}, {"order": "spins opposed in 1/4 of the Ti–Ti pairs at 2.88 Å, 1/4 at 5.31 Å and none at 6.43 Å (0.5 μB on Ti)", "energy_meV_per_magnetic_atom": -1.7}, {"order": "parallel spins", "energy_meV_per_magnetic_atom": 0}]}, "structure": {"origin_choice": 2, "cell": {"a": 3.308, "c": 6.484}, "sites": [["Ti", "2c", 0.25, 0.25, 0.1308], ["Nb", "2c", 0.25, 0.25, 0.6206]], "relaxed_in": "r²SCAN", "starting_structure": "a calculated one from the Open Quantum Materials Database"}, "ground_state": {"method": "r²SCAN", "program": "dft", "energy_above_hull_meV_per_atom": 45}, "notes_on_the_results": {"notes": ["By their coarse meshes of k-points, the list's energies can be several meV off.", "Another structure of this formula, one from OQMD in space group P2_1/m, lies 5 meV per atom below the crystal.", "Spins are opposed in half of the Ti–Ti pairs at 2.89 Å and in all at 3.31 Å. The spins form alternating (110) layers, 2.3 Å apart.", "This is the lowest state found from 12 collinear starts. The list's distances and energies, per Ti, are from rougher runs with fewer k-points, on the structure relaxed from parallel spins. With the two compared states relaxed and with the full k-points, this state lies 16.2 meV per Ti below parallel spins. The list leaves out further states, from +2.8 up.", "In its magnetic order, a distortion strains the crystal by up to 1.6%, which is averaged out in the structure that is given."]}}